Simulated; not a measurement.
{"formula": "YHgTc2O8", "space_group": "P-3m1", "property": "relaxed structure and formation energy", "method": {"name": "r²SCAN+rVV10", "program": "dft", "known_error": "On layered crystals in our tests, it missed measured formation enthalpies by 0.08 eV per atom and volumes by 1.9% on average. Its competing phases and elements may have used any of our builds. Put on one zero, their energies agreed within 0.13 meV per atom in nine of ten, but about one magnetic run in fifty ended in another state."}, "notes": ["The values with spin–orbit coupling rest on a further run, with no atom moved and the spins started along c. All the others leave it out.", "The hull is built from a list of measured and predicted phases of these elements, in the same method. Most of those were relaxed by a learned potential and then loosely by DFT, which in a few left the potential's cell as it was.", "In our tests the cohesive energies of 22 transition metals missed by 0.4 eV per atom on average, and a compound carries its elements' errors in proportion.", "The density takes Tc's mass number as 98.", "The states at the Fermi level are averaged over about 0.1 eV.", "A label such as O1 counts that element's sites, in the structure's order.", "Our list of phases has no other structure of this formula, so none was compared.", "Technetium has no stable isotope, so this crystal is radioactive.", "Without a U, r²SCAN+rVV10 can turn an insulating oxide or halide with moments into a metal.", "r²SCAN+rVV10 can give a metal moments that are too large, or that the real one lacks, and can choose the wrong order."], "caution": "Some of these results are doubtful; see the notes after them.", "structure": {"cell": {"a": 6.117, "c": 7.283}, "sites": [["Y", "1a", 0, 0, 0], ["Hg", "1b", 0, 0, 0.5], ["Tc", "2d", "1/3", "2/3", 0.2473], ["O", "2d", "1/3", "2/3", 0.4797], ["O", "6i", 0.1783, 0.8217, 0.1646]], "relaxed_in": "r²SCAN+rVV10", "before_relaxation": {"source": "a calculated one from the Alexandria database", "space_group": "P-3m1", "cell": {"a": 6.187, "c": 8.242}, "sites": [["Y", "1a", 0, 0, 0], ["Hg", "1b", 0, 0, 0.5], ["Tc", "2d", "1/3", "2/3", 0.2219], ["O", "2d", "1/3", "2/3", 0.43], ["O", "6i", 0.1775, 0.8225, 0.1485]]}}, "values": {"formation_energy_eV_per_atom": -1.815, "energy_above_hull_meV_per_atom": 125, "cohesive_energy_eV_per_atom": 5.25, "band_gap_eV": 0.0, "states_at_fermi_level_per_eV_per_atom": 0.38, "unenhanced_sommerfeld_coefficient_mJ_per_K2_per_mol_of_atoms": 0.89, "density_g_per_cm3": 4.31, "volume_Å3_per_atom": 19.67, "magnetic_order": "ferromagnetic", "kind_of_order_is_decided_in_this_method": true, "net_moment_μB_per_formula_unit": 1.0, "formation_energy_with_spin_orbit_eV_per_atom": -1.807, "band_gap_with_spin_orbit_eV": 0.0, "states_at_fermi_level_with_spin_orbit_per_eV_per_atom": 0.38, "dimensions_of_bonding": 3, "is_polar": false, "nearest_neighbours_Å": {"Tc–O": 1.69, "Y–O": 2.24, "Hg–O": 3.09}, "neighbours": {"Y": "6 O at 2.24 Å [YO₆ octahedron, angles 86 to 94°]", "Hg": "12 O (6 at 3.09 and 6 at 3.53 Å)", "Tc": "4 O (1 at 1.69 and 3 at 1.75 Å) [TcO₄ tetrahedron]", "O1": "1 Tc at 1.69 Å and 3 Hg at 3.53 Å", "O2": "1 Tc at 1.75 Å, 1 Y at 2.24 Å and 1 Hg at 3.09 Å"}, "shortest_distances_of_other_pairs_Å": {"Y–Hg": 3.64, "Y–Tc": 3.96, "Hg–Tc": 3.98}, "lowest_mixture_of_other_formulas": [{"formula": "HgTcO4", "space_group": "P2_1/c", "share_of_atoms": 0.5, "formation_energy_eV_per_atom": -1.24, "structure_is_by_analogy": true}, {"formula": "Y2TcO6", "space_group": "C2/c", "share_of_atoms": 0.375, "formation_energy_eV_per_atom": -2.947, "structure_is_by_analogy": true}, {"formula": "TcO2", "space_group": "Pbcn", "share_of_atoms": 0.125, "formation_energy_eV_per_atom": -1.719, "structure_is_by_analogy": true}], "energy_above_that_mixture_meV_per_atom": 125}, "notes_on_the_results": {"notes": ["DFT reaches this structure both by itself and after a learned potential has taken the relaxation's first steps. No distortion of lower symmetry was looked for, except any that an order of spins or orbitals brings, so the crystal may be unstable against one.", "Through its 6 O, Y shares faces with 2 Hg, and corners with 6 Tc. Through its 12 O, Hg shares faces with 2 Y, and edges with 6 Hg and 6 Tc. Through its 4 O, Tc shares edges with 3 Hg, and corners with 3 Y.", "The crystal's strongest bonds, judged by their lengths, formed layers before its relaxation, and now form a three-dimensional network. A bond that joins them, Hg–O, has shortened from 3.47 to 3.09 Å.", "The formation energy is relative to hcp Y (ferromagnetic in r²SCAN+rVV10, unlike the real metal; the moments lower that metal by about 40 meV per Y atom), solid Hg, hcp Tc and O₂ molecules.", "The Tc ions lie on a symmetry axis and, by a rough count from the net moment, may have their d level partly filled. Uniform strains that split it led to no clearly lower state, but no run started from a Jahn–Teller distortion that alternates from ion to ion. So r²SCAN+rVV10 could have missed a gap that needs such a distortion, or an order of the orbitals or charges.", "Its Fermi level lies about 0.4 eV above a gap of about 1.2 eV, with 1 electron between them for every 12 atoms."]}, "run_times": {"relaxation_and_ground_state": ["The learned potential PET-MAD, first guess at the structure, which DFT may not use (12 atoms): 16 s on 4 vCPUs (Intel Xeon).", "r²SCAN+rVV10 single point, 9 runs (12 atoms): from 5 s (100 k-points, light settings) to 18 s (100 k-points, spin-polarised, light settings) on 4 vCPUs (AMD EPYC), summing to 84 s.", "r²SCAN+rVV10 single point, 13 runs (spin-polarised): from 4 s (12 atoms, 4×4×4 k-mesh, light settings) to 28 s (24 atoms, 72 k-points, light settings) on 16 vCPUs, summing to 3.1 min.", "r²SCAN+rVV10 relaxation, 8 runs (spin-polarised): from 6 s (12 atoms, 100 k-points, 2 steps) to 29 s (12 atoms, 144 k-points, 8 steps) on 16 vCPUs, summing to 2.0 min.", "r²SCAN+rVV10 single point with band energies, 3 runs (12 atoms, 448 k-points, spin-polarised): from 8 s (bands at 27 k-points) to 13 s (bands at 18 k-points) on 16 vCPUs, summing to 30 s.", "r²SCAN+rVV10 single point with density of states (12 atoms, 100 k-points, 800-point k-mesh for the density of states, spin-polarised): 13 s on 16 vCPUs (Intel Xeon).", "r²SCAN+rVV10+SOC single point with density of states (12 atoms, 100 k-points, 800-point k-mesh for the density of states): 17 s on 16 vCPUs (AMD EPYC).", "Together these used 1.8 vCPU-hours."]}}